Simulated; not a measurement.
{"formula": "ScTiIrGa", "space_group": "P4mm", "property": "Mössbauer parameters", "of": {"nucleus": "193Ir"}, "method": {"name": "r²SCAN", "program": "dft", "known_error": "These runs use's own PAW data, which differ from the ground state's."}, "notes": ["Spin–orbit coupling is left out, which can move the gradients at and beside Ir. In our tests it moved some heavy elements' by next to nothing, and Bi's in Bi₂Se₃ by over half."], "values": {"sites": {"Ir": {"isomer_shift_mm_per_s": 1.28, "quadrupole_splitting_mm_per_s": -2.45, "Vzz_1e21_V_per_m2": -15.9, "asymmetry": 0, "Vzz_axis": "along c (towards a neighbouring Ga)"}}}, "structure": {"cell": {"a": 3.196, "c": 6.495}, "sites": [["Sc", "1a", 0, 0, 0], ["Ti", "1a", 0, 0, 0.4822], ["Ir", "1b", 0.5, 0.5, 0.2769], ["Ga", "1b", 0.5, 0.5, 0.7171]], "relaxed_in": "r²SCAN", "starting_structure": "a calculated one from the Alexandria database"}, "ground_state": {"method": "r²SCAN", "program": "dft", "energy_above_hull_meV_per_atom": 80, "magnetic_order": "none"}, "notes_on_the_results": {"notes": ["The parameters are for atoms at rest. Velocities are for the γ ray of 73 keV. The splitting has the sign of eQVzz, for the ground level's tabulated quadrupole moment Q of +751 mb (Stone, IAEA, INDC(NDS)-0833, 2021).", "By Löwdin's projections in the DFT code, Ir's d orbitals hold 8.02 electrons, and dxy + dx²−y² − (dxz + dyz)/2 − dz² is −0.07, with z along the axis of Vzz. These counts move charge from anions to cations, so they compare only between sites with like neighbours, and to about 0.03 electron. A positive imbalance makes Vzz more positive, but uneven p orbitals, which aren't counted, often outweigh it.", "The isomer shift is against Ir metal, from the density at the nucleus by a straight line that is fitted to the measured shifts of 7 sites. So few sites make the known error itself unsure, and five of them are complex ions, which we calculated in salts of our own choice."]}, "run_times": {"this_property": ["r²SCAN single point with electric field gradients (4 atoms, 15,000 k-points): 2.4 min on 4 vCPUs (Intel Xeon).", "r²SCAN single point with electric field gradients on a coarser k-mesh as a check (4 atoms, 5,832 k-points): 57 s on 4 vCPUs (Intel Xeon).", "r²SCAN single point (4 atoms, 3,150 k-points): 21 s on 4 vCPUs (AMD EPYC).", "Together these used 15 vCPU-minutes."]}}